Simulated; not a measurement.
{"title": "PF₅ breaking the Si–N back bond of (*N)₂SiF₂, on β-Si₃N₄(0001) with 6.0 NH₂ and 6.0 NH per nm² (after 1 HF)", "sort": "cleavage of a back bond", "process": "chemical etching, by neutral molecules or atoms in a vacuum, with no ions, light or solvent", "equation": "(*N)₂SiF₂ + PF₅(g) → (*N)SiF₃ + *N(PF₄)", "notation": "A star marks an atom that is bound to the rest of the solid, a dot a dangling bond, and (g) one molecule or atom in the gas.", "surface": "β-Si₃N₄(0001) with 6.0 NH₂ and 6.0 NH per nm². On the reacting Si atom, F took the place of NH₂. The surface had already been through (*N)₂(*NH)SiF + HF(g) → (*N)₂SiF₂···*NH₂. Each earlier step gave the lowest such product that a search found, whatever its barrier. The reacting atom also has a dative bond to *NH₂, which the step's equation leaves out.", "molecules": ["PF₅, phosphorus pentafluoride"], "series": [{"series": "A molecule breaks one of a surface atom's bonds (the proton's relay: none; the surface: β-Si₃N₄(0001) with 6.0 NH₂ and 6.0 NH per nm²; the site: 1; the bond: to *N (a back bond); the atom's end groups: F₂; the atom's bonds to the solid: 2; the earlier steps: 1 × HF)", "what_changes": "the etchant", "here": "PF₅"}, {"series": "A molecule breaks one of a surface atom's bonds (the etchant: PF₅; the proton's relay: none; the atom's end groups: F₂; the atom's bonds to the solid: 2; the earlier steps: 1 × HF; the kind of bond: one to the solid)", "what_changes": "the surface and its site", "here": "β-Si₃N₄(0001) with 6.0 NH₂ and 6.0 NH per nm²; site 1; (*N)₂SiF₂; bond to *N (a back bond)"}, {"series": "A molecule breaks one of a surface atom's bonds (the etchant: PF₅; the proton's relay: none; the surface: β-Si₃N₄(0001) with 6.0 NH₂ and 6.0 NH per nm²; the site: 1; the atom's end groups at first: F; the kind of bond: one to the solid; the earlier steps' gas: HF)", "what_changes": "the number of earlier steps on that atom", "here": "1, (*N)₂SiF₂, bond to *N (a back bond)"}], "method": {"slab": "The slab was cut from the bulk crystal, with five atomic planes. Its lowest layers are held at the bulk's places, and their cut bonds are capped with H. Its top was annealed with the learned potential PET-MAD-S 1.6, and r²SCAN+rVV10 then chose among several forms. For this record DFT relaxed all but the 60 held atoms of the slab's 159 (Si₄₅N₆₈H₄₄F₂), in a periodic cell of 13.16 by 13.16 Å at 120° (1.50 nm²) that is 27.5 Å high. The cell's sides and the held atoms' places were set beforehand, with our DFT code, another plane-wave PAW code.", "dft": "Plane-wave PAW DFT in VASP 6.6.1, with a cutoff of 500 eV, the Γ point alone, Gaussian smearing of 0.01 eV and a dipole correction. Each gas is one molecule in a box, at the same cutoff. The PAW datasets are VASP's F_GW_new, H_GW, N_GW_new, P_h and Si, whose projectors are applied in real space on slabs. Structures were converged on r²SCAN+rVV10's own forces, to 0.03 eV/Å unless a doubt says otherwise, by our optimiser, in which a learned potential only chooses the next point. Each energy is then a single point from a fresh start, with its total moment held at a whole number. Where a closed shell on a slab had orbitals that polarise easily, or a narrow gap, a start with opposed moments was tried too, and a triplet if that won, if the gap was narrow or, in r²SCAN+rVV10, if one atom had filled and empty levels close together. A molecule with a small gap was tried at other total moments. Other methods began from r²SCAN+rVV10's moments, and on a slab kept an open shell's total. The lowest state is given, and that search can miss a lower one. The values in HSE06-D3(BJ), rev-vdW-DF2 and RPBE are such single points on r²SCAN+rVV10's structures, and not those methods' own minima or saddles. RPBE has no dispersion term, so can put a state that dispersion binds, as it does a large adsorbed molecule, far too high. Short launches in RPBE start each run, seed its spins, and print the charges of r²SCAN+rVV10's orbitals, which they then hold still. Their energies and forces, of which VASP can warn, aren't used. HSE06's exact exchange is on VASP's coarser grid (PRECFOCK = Fast), which by an estimate puts about 1% of such cases off by 0.02 to 0.05 eV, or over 10% of a small value.", "search": "Paths were searched with the potential PET-MAD (PET-MAD-S 1.6, learned from r²SCAN without spin), with D3(BJ) added. From 2 choices of reacting atoms it relaxed 336 poses with the bonds half made, tried to climb from 48 of them to saddles, and drove the bonds from 30 other starts, and found 8 paths, repeats included. One of the lowest paths was then tried in DFT. A path, or another reaction altogether, may exist. Beside those counts, a second search from 32 new starts, with another learned potential, offered DFT no further path.", "zero_point_terms": "They are harmonic, from the vibrations of 16 atoms at and around the reacting bonds, with all the others held. DFT's are from central differences of 0.03 Å, which soften the turning of an X–H, so that a free H₂'s or HF's reads up to about 200i cm⁻¹. "}, "known_errors": ["Where 17 saddles from the same search were set against experiments, mostly for small molecules on silicon and metals, r²SCAN+rVV10's energy from the gas was off by 0.38 eV on average (70% of their mean size), and too low in 16. Against seven measured activation energies of eliminations from silanes, halodisilanes and germanes in the gas, r²SCAN+rVV10 with zero-point terms was off by 0.18 eV on average (8%), and missed our mark on the changes between like reactions (0.28 eV off, or about 100% of their mean size). On those molecules ωB97M-V (7%) and CCSD(T) (5%) met our marks. The highest step of one atom's removal didn't predict the measured activation energies of eight whole etches of Si and SiO₂, and missed our mark. Three of those, all by halogens or their atoms, had a stage for which no path to a stable product was found, and the other five were off by 0.8 eV on average (about 80%). These checks, and any counts of repeated searches, are from calculations in our DFT code, another code. The quickest 26 of 28 steps that were searched afresh in both codes had the same sort of outcome, though in one a search found only a part of the path. Their r²SCAN+rVV10 barriers and other energies differed by a mean 0.018 eV (under 2%), and by at most 0.05 eV but for two reaction energies (0.13 and 0.28 eV), whose searches probably found different products. The other 2 weren't compared.", "In a random 44 steps with a whole barrier, a harder search from another seed moved that by a mean 0.04 eV (3%), and lowered no highest saddle by over 0.05 eV, but in two it found only a barrier 0.3 or 0.5 eV (5 or 48%) higher. Of eight with a partial or stray path, it lowered one by 1.05 eV (75% of those barriers' mean). Of 11 with no barrier, it gave a saddle in one. ", "Energies are electronic ones, extrapolated to no smearing, with no zero-point, thermal or entropy terms and no spin–orbit coupling. They hold for this slab and coverage, and the slab's size wasn't varied for this case.", "A surface that earlier steps prepared may not be in its lowest form. "], "doubts": ["The crystal's own narrow channels run straight through the slab, to its held back.", "Some of these results are doubtful; see the notes after them."], "reacting_bonds": {"mechanism_searched": "The reacting Si atom gains F, and the N atom from which it parts gains PF₄.", "where_the_product's_search_began": "directly", "bonds_to_form": ["Si85–F161", "N94–P160"], "bonds_to_break": ["F161–P160", "Si85–N94"]}, "outcome": "No path for this step was found, so the barrier is unknown. The search ended thus: “It reacted in another way first.” The product is the lowest that a separate search with the potential found, relaxed by DFT.", "values": [{"quantity": "barrier", "definition": "No path was found.", "eV": null}, {"quantity": "adsorption energy", "definition": "The energy of the adsorbed complex less that of the reactants apart. It's negative where the gas binds, before it reacts. Only places near the reacting sites were searched.", "eV": {"r²SCAN+rVV10": -0.21, "HSE06-D3(BJ)": -0.18, "rev-vdW-DF2": -0.15, "RPBE": 0.18}, "agreement": "The slab's 3 methods with dispersion agree on the sign, and span 0.06 eV, or 29% of r²SCAN+rVV10's value. RPBE, without dispersion, has the opposite sign to r²SCAN+rVV10.", "zero_point_term_to_add_eV": {"r²SCAN+rVV10": 0.01}}, {"quantity": "reaction energy", "definition": "The energy of the surface after the step less that of the reactants apart. It's negative where the step releases energy.", "eV": {"r²SCAN+rVV10": 0.43, "HSE06-D3(BJ)": 0.68, "rev-vdW-DF2": 0.58, "RPBE": 2.31}, "agreement": "The slab's 3 methods with dispersion agree on the sign, and span 0.25 eV, or 58% of r²SCAN+rVV10's value. RPBE, without dispersion, has the same sign as r²SCAN+rVV10.", "zero_point_term_to_add_eV": {"r²SCAN+rVV10": 0.05}}], "states": {"about": "All of these are r²SCAN+rVV10's, unless a key names another method. An atom's number is its place in the cell, and a bonded neighbour is any atom within about 1.3 times the sum of the covalent radii, which at a saddle can be a mere contact. Energies count from the surface before the step, with any arriving gas far away. Stiff vibrations are the harmonic ones above 1300 cm⁻¹, of the atoms around the reacting bonds alone. A slab's gap and edges are those of the whole thin slab at its k-points, surface states and underside included, so they aren't the material's own. Where a molecule has no bound empty level, its LUMO is a state of its box. The dipole is the whole cell's, and is positive where its positive end is on top. Bader's charges are from VASP's smooth valence density, in basins that critic2 found, and in tests lay up to 0.23 e from those of our DFT code (about 6% of Si's, and 10% of H's). ", "in_order": [{"state": "the surface before the step", "is": "a minimum", "lengths_Å": {"Si85–N94": 1.73}, "stiff_vibrations_per_cm": [1308, 1619, 2894, 3107], "bonded_neighbours_Å": {"Si85": "F157 1.67, F158 1.70, N94 1.73, N79 1.83, N99 1.89", "N94": "Si91 1.73, Si85 1.73, Si88 1.73"}, "bader_charges_e": {"Si85": 3.18, "N94": -2.31}, "gap_eV": {"r²SCAN+rVV10": 3.88, "HSE06-D3(BJ)": 4.4}, "band_edges_from_the_vacuum_eV": {"r²SCAN+rVV10": {"highest_filled": -4.58, "lowest_empty": -0.71}, "HSE06-D3(BJ)": {"highest_filled": -5.19, "lowest_empty": -0.79}}, "dipole_e_Å": 0.46}, {"state": "the arriving gas", "is": "a molecule of PF₅", "lengths_Å": {"F161–P160": 1.54}, "bonded_neighbours_Å": {"P160": "F161 1.54, F164 1.54, F163 1.54, F165 1.58, F162 1.58", "F161": "P160 1.54"}, "bader_charges_e": {"P160": 3.9, "F161": -0.78}, "homo_lumo_gap_eV": {"r²SCAN+rVV10": 9.72, "HSE06-D3(BJ)": 10.9}}, {"state": "the adsorbed complex", "is": "a minimum off the path, the lowest that was found with the gas whole, which may lie at another site", "energy_eV": -0.21, "lengths_Å": {"F161–P160": 1.54, "F161–H143": 2.4, "F164–H137": 2.43}, "stiff_vibrations_per_cm": [1305, 1616, 2895, 3124], "bonded_neighbours_Å": {"H137": "N133 1.01", "H143": "N139 1.01", "P160": "F164 1.54, F163 1.54, F161 1.54, F162 1.58, F165 1.58", "F161": "P160 1.54", "F164": "P160 1.54"}, "bader_charges_e": {"H137": 0.47, "H143": 0.42, "P160": 3.88, "F161": -0.78, "F164": -0.78, "sum over the atoms from the gas": -0.02}, "gap_eV": {"r²SCAN+rVV10": 3.64, "HSE06-D3(BJ)": 4.15}, "dipole_e_Å": 0.53}, {"state": "the surface after the step", "is": "a minimum", "energy_eV": 0.43, "lengths_Å": {"Si85–F161": 1.67, "N94–P160": 1.69, "F161–P160": 3.69, "Si85–N94": 3.58}, "stiff_vibrations_per_cm": [1566, 3361, 3432], "bonded_neighbours_Å": {"Si85": "F158 1.65, F161 1.67, F157 1.69, N79 1.83, N99 1.88, N103 1.99", "N94": "P160 1.69, Si91 1.80, Si88 1.85", "P160": "F164 1.56, F163 1.58, F162 1.61, F165 1.62, N94 1.69", "F161": "Si85 1.67"}, "bader_charges_e": {"Si85": 3.24, "N94": -2.13, "P160": 3.71, "F161": -0.86, "sum over the atoms from the gas": -0.36}, "gap_eV": {"r²SCAN+rVV10": 4.22, "HSE06-D3(BJ)": 4.75}, "band_edges_from_the_vacuum_eV": {"r²SCAN+rVV10": {"highest_filled": -5.13, "lowest_empty": -0.9}, "HSE06-D3(BJ)": {"highest_filled": -5.77, "lowest_empty": -1.01}}, "dipole_e_Å": 0.02, "other_bonds_since_the_reactants": "Si85–N103 formed"}]}, "structures": {"about": "Positions in Å of the reacting groups and the atoms that hold them, with the vacuum along +z. The minima and saddles are r²SCAN+rVV10's. The slab is periodic in its plane, so two bonded atoms may be printed a cell apart.", "the surface before the step": "N79 1.91 1.39 11.63; Si85 1.63 2.14 13.27; Si88 3.92 4.04 13.01; Si91 1.18 5.12 13.01; N94 2.23 3.76 13.17; N99 -0.21 2.43 12.93; N103 2.11 -1.08 12.93; F157 2.84 1.20 13.94; F158 1.00 2.05 14.85", "the surface after the step": "N79 1.96 1.27 11.51; Si85 0.99 0.78 12.99; Si88 3.93 4.13 13.13; Si91 1.15 5.41 13.21; N94 2.20 4.06 13.78; N99 -0.09 2.32 12.87; N103 2.06 -0.89 12.93; F157 2.14 1.44 14.04; F158 -0.08 0.00 12.02; P160 2.00 3.36 15.31; F161 0.21 0.28 14.38; F162 3.55 2.94 15.43; F163 1.73 2.18 16.33; F164 2.11 4.53 16.34; F165 0.38 3.44 15.20"}, "notes_on_the_results": {"doubts": ["One of the potential's lowest adsorbed complexes reacted as DFT relaxed it, by this step or another, so there may be a way with no barrier."]}, "run_times": ["r²SCAN+rVV10 relaxation in VASP, with the learned potential PET-MAD choosing the steps (157 atoms): 914 s on 16 vCPUs (AMD EPYC).", "r²SCAN+rVV10 single point in VASP, after a rough start in RPBE, 11 runs (157 to 165 atoms): 306 to 4,466 s each on 32 vCPUs (AMD EPYC, Intel Xeon).", "search for the lowest product with the learned potential PET-MAD and D3(BJ), 3 runs (159 to 165 atoms): 590 to 1,058 s each on 16 vCPUs (AMD EPYC).", "r²SCAN+rVV10 relaxation in VASP, with the learned potential PET-MAD choosing the steps, 10 runs (157 to 165 atoms): 312 to 3,962 s each on 32 vCPUs (AMD EPYC, Intel Xeon).", "r²SCAN+rVV10 relaxation of a molecule in VASP, with the learned potential PET-MAD choosing the steps, 2 runs (2 to 6 atoms): 112 to 777 s each on 8 vCPUs (AMD EPYC).", "r²SCAN+rVV10 single point of a molecule in VASP, after a rough start in RPBE, 2 runs (2 to 6 atoms): 94 to 117 s each on 8 vCPUs (AMD EPYC).", "relaxations with the learned potential PET-MAD and D3(BJ) (159 atoms): 1,210 s on 8 vCPUs (AMD EPYC).", "search for the step's paths with the learned potential PET-MAD and D3(BJ), 2 runs (165 atoms): 6,567 to 12,149 s each on 16 vCPUs (AMD EPYC, Intel Xeon).", "starts for a second search with the learned potential PET-MAD and D3(BJ), 2 runs (165 atoms): 819 to 947 s each on 8 vCPUs (AMD EPYC).", "searches for saddles and their ends with a learned potential, and not DFT, 2 runs (165 atoms): 198 to 272 s each on one shared H100.", "r²SCAN+rVV10 search for saddles and their ends in VASP, with the learned potential PET-MAD choosing the steps, 2 runs (165 atoms): 7,559 to 12,373 s each on 32 vCPUs (Intel Xeon).", "rev-vdW-DF2 single point of a molecule in VASP, after a rough start in RPBE (6 atoms): 70 s on 8 vCPUs (Intel Xeon).", "RPBE single point of a molecule in VASP, after a rough start in RPBE (6 atoms): 43 s on 8 vCPUs (Intel Xeon).", "HSE06-D3(BJ) single point of a molecule in VASP, after a rough start in RPBE (6 atoms): 56 s on 8 vCPUs (Intel Xeon).", "rev-vdW-DF2 single point in VASP, after a rough start in RPBE, 4 runs (159 to 165 atoms): 200 to 346 s each on 16 vCPUs (AMD EPYC, Intel Xeon).", "RPBE single point in VASP, after a rough start in RPBE, 4 runs (159 to 165 atoms): 181 to 287 s each on 16 vCPUs (AMD EPYC, Intel Xeon).", "HSE06-D3(BJ) single point in VASP, after a rough start in RPBE, 4 runs (159 to 165 atoms): 342 to 630 s each on 32 vCPUs (AMD EPYC).", "r²SCAN+rVV10 force constants by finite differences in VASP, 4 runs (159 to 165 atoms): 7,512 to 11,413 s each on 32 vCPUs (AMD EPYC, Intel Xeon).", "r²SCAN+rVV10 force constants by finite differences in VASP (6 atoms): 1,555 s on 8 vCPUs (Intel Xeon)."]}